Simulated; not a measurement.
{"material": "amorphous MgZrO₃ on Ge", "family": "amorphous insulators on silicon, germanium and other cubic channels", "design": {"channel": "Ge", "host": "Mg", "guest": "Zr", "share": 0.5, "nitrogen": 0}, "what": "one periodic stack of amorphous MgZrO₃ and Ge(001), with two interfaces", "formula": "Mg27Zr27Ge88O97", "method": "A stack is periodic, with two abrupt interfaces on Ge(001), and has no native oxide, interlayer, hydrogen or fixed charge. The insulator has just enough extra anions to take the electrons of the faces' cut bonds. The insulator was melted and quenched between the faces by the learned potential PET-MAD, with every mass set to 25 u, under restraints that keep the channel whole, its back bonds free of anions, the anions apart and the film unpolarised. Then r²SCAN relaxed it for up to about eight steps at one k-point, with the channel's inner planes held, and lined up the two sides by the potentials at their atoms. The insulator's edges are medians over 6 cells of the glass alone, which PET-MAD quenched and r²SCAN relaxed. They are from PBE0 with 1/ε∞ of exact exchange, in one snapshot of PET-MAD's zero-point and 300 K vibrations. The channel's edges are HSE06's at r²SCAN's lattice, with the valence edge raised as spin–orbit coupling raises r²SCAN's. The code is our DFT code, but for the channel's lattice and spin–orbit shift and the glass's ε∞, which are VASP's.", "check_against_measurements": {"summary": "This method failed its check, against internal photoemission from one group on 12 channels and photoemission from seven groups on silicon. Between channels, a change in the insulator's conduction edge over the channel's valence edge was 0.68 eV off (root mean square), where 0.5 was allowed and predicting no change gives 0.70. A change of insulator was 0.69 eV off for electrons, against 0.64, and 0.87 for holes, against 0.92. Without silica, both were about twice as far off as predicting no change. Against internal photoemission, the conduction edges of insulators other than silica lay 0.5 eV too low on silicon, on average, and 0.5 eV too high on germanium. Barriers for holes were 0.7 eV too high on average, and Al₂O₃'s and HfO₂'s on silicon 0.9 to 2.3 eV too high. Nine of the alloy channels weren't compared, SiGe among them. The channel's gap, which the barrier for electrons subtracts, is unchecked, as are the density, the permittivity and the bonds.", "properties": {}}, "caveats": ["The potential feels no long-range field, and it sets where the ions near the interface end up, and so the interface's dipole. Melting eight pairs again in r²SCAN moved their mean barriers by up to 0.7 eV, and the standard errors leave that out.", "A stack has a gap if r²SCAN gives it over 0.3 eV at its one k-point. The others are averaged in, and the mean is unsound if they are the majority.", "By our own rule, a cell is partly crystallised if its cations' strongest Bragg peak is over half a perfect crystal's. Glassy ones have 0.15 to 0.4 of it, and some lie between.", "The hybrid's gaps of these glasses can miss those of real films by about 2 eV either way. Silica's is 9.9 eV against a measured 8.9 (Afanas'ev and Stesmans, 2000)."], "this_stack": {"electron_barrier_ev": 2.592, "hole_barrier_ev": 2.753, "r2scan_gap_at_one_k_point_ev": 0.754}, "mean_of_all_stacks": {"electron_barrier_ev": 2.514, "hole_barrier_ev": 2.831, "percent_with_a_gap": 100.0}, "partly_crystallised": false, "strongest_bragg_peak_of_the_cations": 0.215, "mean_atom_of_the_channel_faces": {"bonds_to_insulator_anions": 2.0, "bonds_to_insulator_cations": 0.188, "bonds_along_the_face": 0.0, "share_with_under_four_bonds": 0.0}, "largest_force_left_ev_angstrom": 0.127, "quench_ps": 14.1, "structure_from_learned_potential": {"lattice_angstrom": [[11.361, 0.0, 0.0], [0.0, 11.361, 0.0], [0.0, 0.0, 31.768]], "sites_fractional": [["Ge", 0.9851, 0.99, 0.4479], ["Ge", 0.2647, 0.2705, 0.4497], ["Ge", 0.9728, 0.4928, 0.4538], ["Ge", 0.2769, 0.7855, 0.4409], ["Ge", 0.4915, 0.9813, 0.442], ["Ge", 0.7571, 0.275, 0.4491], ["Ge", 0.4868, 0.4941, 0.4473], ["Ge", 0.7618, 0.7918, 0.4498], ["Ge", 0.1182, 0.3816, 0.4072], ["Ge", 0.3754, 0.1303, 0.404], ["Ge", 0.1214, 0.883, 0.4011], ["Ge", 0.3794, 0.6314, 0.4015], ["Ge", 0.6243, 0.3828, 0.4023], ["Ge", 0.8714, 0.1307, 0.4055], ["Ge", 0.6281, 0.8764, 0.3973], ["Ge", 0.8686, 0.6357, 0.4078], ["Ge", 0.0001, 0.2519, 0.3603], ["Ge", 0.2507, 0.0056, 0.3581], ["Ge", 0.9996, 0.7482, 0.3594], ["Ge", 0.248, 0.5023, 0.3599], ["Ge", 0.5022, 0.2521, 0.3586], ["Ge", 0.7531, 0.0073, 0.3574], ["Ge", 0.5031, 0.749, 0.3558], ["Ge", 0.7526, 0.5068, 0.3594], ["Ge", 0.125, 0.125, 0.3129], ["Ge", 0.375, 0.375, 0.3129], ["Ge", 0.125, 0.625, 0.3129], ["Ge", 0.375, 0.875, 0.3129], ["Ge", 0.625, 0.125, 0.3129], ["Ge", 0.875, 0.375, 0.3129], ["Ge", 0.625, 0.625, 0.3129], ["Ge", 0.875, 0.875, 0.3129], ["Ge", 0.0, 0.0, 0.2682], ["Ge", 0.25, 0.25, 0.2682], ["Ge", 0.0, 0.5, 0.2682], ["Ge", 0.25, 0.75, 0.2682], ["Ge", 0.5, 0.0, 0.2682], ["Ge", 0.75, 0.25, 0.2682], ["Ge", 0.5, 0.5, 0.2682], ["Ge", 0.75, 0.75, 0.2682], ["Ge", 0.125, 0.375, 0.2235], ["Ge", 0.375, 0.125, 0.2235], ["Ge", 0.125, 0.875, 0.2235], ["Ge", 0.375, 0.625, 0.2235], ["Ge", 0.625, 0.375, 0.2235], ["Ge", 0.875, 0.125, 0.2235], ["Ge", 0.625, 0.875, 0.2235], ["Ge", 0.875, 0.625, 0.2235], ["Ge", 0.0, 0.25, 0.1788], ["Ge", 0.25, 0.0, 0.1788], ["Ge", 0.0, 0.75, 0.1788], ["Ge", 0.25, 0.5, 0.1788], ["Ge", 0.5, 0.25, 0.1788], ["Ge", 0.75, 0.0, 0.1788], ["Ge", 0.5, 0.75, 0.1788], ["Ge", 0.75, 0.5, 0.1788], ["Ge", 0.125, 0.125, 0.1341], ["Ge", 0.375, 0.375, 0.1341], ["Ge", 0.125, 0.625, 0.1341], ["Ge", 0.375, 0.875, 0.1341], ["Ge", 0.625, 0.125, 0.1341], ["Ge", 0.875, 0.375, 0.1341], ["Ge", 0.625, 0.625, 0.1341], ["Ge", 0.875, 0.875, 0.1341], ["Ge", 0.005, 0.0012, 0.0907], ["Ge", 0.2584, 0.2438, 0.0883], ["Ge", 0.0058, 0.4907, 0.0901], ["Ge", 0.2585, 0.7478, 0.0884], ["Ge", 0.5065, 0.993, 0.089], ["Ge", 0.7484, 0.2519, 0.0862], ["Ge", 0.4978, 0.499, 0.0855], ["Ge", 0.759, 0.7398, 0.0932], ["Ge", 0.1402, 0.3801, 0.0448], ["Ge", 0.3718, 0.1018, 0.0434], ["Ge", 0.1345, 0.8782, 0.0476], ["Ge", 0.3801, 0.6331, 0.0376], ["Ge", 0.6128, 0.3661, 0.0388], ["Ge", 0.8937, 0.1338, 0.0449], ["Ge", 0.6456, 0.8668, 0.0499], ["Ge", 0.8725, 0.6096, 0.0485], ["Ge", 0.0419, 0.2382, 0.9993], ["Ge", 0.2326, 0.9997, 0.993], ["Ge", 0.004, 0.7433, 0.014], ["Ge", 0.2173, 0.5383, 0.9952], ["Ge", 0.4742, 0.2313, 0.9963], ["Ge", 0.8052, 0.9653, 0.0108], ["Ge", 0.5397, 0.7474, 0.9992], ["Ge", 0.7317, 0.5142, 0.9992], ["O", 0.7837, 0.4687, 0.9495], ["O", 0.3112, 0.1018, 0.6501], ["Mg", 0.7189, 0.5585, 0.7989], ["O", 0.0397, 0.3206, 0.9524], ["Mg", 0.6653, 0.4073, 0.7083], ["O", 0.3119, 0.4064, 0.6387], ["O", 0.0441, 0.5239, 0.5945], ["Zr", 0.518, 0.7415, 0.6132], ["O", 0.1781, 0.2347, 0.5906], ["O", 0.2709, 0.5067, 0.5547], ["O", 0.2527, 0.937, 0.9434], ["O", 0.6698, 0.7721, 0.5743], ["Mg", 0.7503, 0.2558, 0.7732], ["O", 0.0313, 0.4723, 0.7225], ["O", 0.5652, 0.3321, 0.755], ["O", 0.9773, 0.5236, 0.8791], ["O", 0.4824, 0.704, 0.8908], ["O", 0.8665, 0.6513, 0.6225], ["Mg", 0.3937, 0.0209, 0.5973], ["O", 0.1833, 0.1379, 0.8062], ["Zr", 0.3043, 0.2272, 0.8387], ["Zr", 0.2203, 0.263, 0.653], ["O", 0.1487, 0.6185, 0.6657], ["O", 0.7332, 0.2586, 0.5815], ["O", 0.2415, 0.6848, 0.8869], ["O", 0.5335, 0.0602, 0.5657], ["Mg", 0.8073, 0.3549, 0.5327], ["Mg", 0.2787, 0.9847, 0.7979], ["O", 0.6758, 0.7608, 0.4939], ["Zr", 0.8707, 0.1136, 0.8701], ["O", 0.2249, 0.1674, 0.8912], ["Zr", 0.4797, 0.4351, 0.6141], ["O", 0.0604, 0.3534, 0.6519], ["O", 0.8894, 0.5719, 0.7984], ["O", 0.1855, 0.736, 0.574], ["O", 0.6645, 0.8333, 0.7354], ["O", 0.518, 0.4664, 0.906], ["Mg", 0.6125, 0.9165, 0.6811], ["O", 0.8766, 0.0508, 0.8147], ["Zr", 0.1456, 0.1218, 0.541], ["Mg", 0.9206, 0.4012, 0.9186], ["O", 0.0709, 0.0591, 0.486], ["O", 0.5083, 0.033, 0.7133], ["O", 0.7813, 0.5263, 0.5415], ["Mg", 0.8825, 0.8835, 0.9268], ["O", 0.3426, 0.3609, 0.7911], ["Zr", 0.2338, 0.7267, 0.8229], ["O", 0.0533, 0.7274, 0.814], ["O", 0.5108, 0.8645, 0.9642], ["Mg", 0.1749, 0.6119, 0.5213], ["O", 0.549, 0.1559, 0.9549], ["O", 0.7717, 0.0139, 0.96], ["O", 0.695, 0.0894, 0.8813], ["Mg", 0.0519, 0.3504, 0.5894], ["Mg", 0.5921, 0.2127, 0.5486], ["O", 0.5485, 0.5766, 0.5867], ["Zr", 0.367, 0.5454, 0.8859], ["O", 0.5946, 0.3735, 0.6537], ["O", 0.4134, 0.1001, 0.7982], ["Zr", 0.9182, 0.011, 0.6777], ["Mg", 0.6326, 0.6192, 0.5325], ["Zr", 0.6218, 0.7734, 0.8601], ["O", 0.0202, 0.5543, 0.5035], ["O", 0.9735, 0.7502, 0.9059], ["O", 0.6579, 0.7545, 0.6545], ["Zr", 0.9183, 0.6151, 0.56], ["O", 0.4611, 0.9047, 0.6396], ["O", 0.771, 0.2631, 0.7113], ["O", 0.194, 0.6409, 0.7541], ["O", 0.5174, 0.5266, 0.499], ["O", 0.5895, 0.8928, 0.8101], ["O", 0.3703, 0.3073, 0.9656], ["Mg", 0.7331, 0.6874, 0.706], ["O", 0.2351, 0.898, 0.8532], ["Zr", 0.908, 0.6859, 0.8538], ["Zr", 0.5516, 0.0692, 0.8373], ["O", 0.2561, 0.9933, 0.5574], ["Zr", 0.4795, 0.4771, 0.7765], ["Mg", 0.3054, 0.8417, 0.5324], ["Mg", 0.3639, 0.3898, 0.5245], ["Mg", 0.1548, 0.0103, 0.8936], ["Mg", 0.7474, 0.2929, 0.6422], ["O", 0.8678, 0.3812, 0.47], ["O", 0.2459, 0.2491, 0.5045], ["O", 0.8463, 0.4285, 0.6671], ["Mg", 0.6562, 0.5544, 0.9159], ["O", 0.359, 0.823, 0.7933], ["O", 0.9097, 0.6686, 0.709], ["O", 0.7148, 0.8516, 0.9058], ["O", 0.499, 0.9478, 0.8831], ["O", 0.3782, 0.8897, 0.4661], ["O", 0.9054, 0.8494, 0.9887], ["O", 0.0301, 0.1395, 0.7014], ["Mg", 0.3564, 0.8436, 0.9012], ["O", 0.4071, 0.7931, 0.7119], ["O", 0.9168, 0.285, 0.8717], ["O", 0.3801, 0.6391, 0.6387], ["O", 0.5878, 0.0121, 0.4831], ["O", 0.3772, 0.5227, 0.7312], ["O", 0.0956, 0.6468, 0.9815], ["O", 0.926, 0.7866, 0.5606], ["Mg", 0.5178, 0.1644, 0.7518], ["Mg", 0.0971, 0.6275, 0.9165], ["O", 0.9394, 0.2853, 0.7704], ["Mg", 0.2162, 0.3075, 0.9286], ["O", 0.2051, 0.2898, 0.7195], ["O", 0.7584, 0.9629, 0.654], ["O", 0.229, 0.5039, 0.9413], ["Mg", 0.4686, 0.3054, 0.9125], ["O", 0.9543, 0.263, 0.5503], ["O", 0.2392, 0.9971, 0.7359], ["Zr", 0.975, 0.5509, 0.6608], ["Zr", 0.2152, 0.4393, 0.7546], ["Zr", 0.8038, 0.8271, 0.6127], ["O", 0.3485, 0.576, 0.8236], ["O", 0.2283, 0.7389, 0.49], ["O", 0.4604, 0.8276, 0.5582], ["Zr", 0.3603, 0.9707, 0.6927], ["O", 0.877, 0.8891, 0.4682], ["O", 0.9742, 0.8873, 0.6385], ["O", 0.636, 0.6324, 0.9762], ["O", 0.5621, 0.6447, 0.8033], ["O", 0.31, 0.3765, 0.8798], ["O", 0.6534, 0.5568, 0.7378], ["O", 0.6976, 0.2508, 0.499], ["O", 0.7581, 0.3921, 0.8116], ["O", 0.4769, 0.208, 0.8641], ["O", 0.8817, 0.9457, 0.7337], ["O", 0.0188, 0.0364, 0.5732], ["O", 0.3706, 0.3881, 0.4608], ["Zr", 0.2286, 0.5924, 0.6092], ["Zr", 0.77, 0.9414, 0.7809], ["O", 0.7305, 0.6247, 0.8663], ["O", 0.473, 0.3272, 0.5659], ["O", 0.6622, 0.1063, 0.7857], ["Mg", 0.1425, 0.1384, 0.7476], ["Mg", 0.0653, 0.8709, 0.5845], ["Zr", 0.6095, 0.993, 0.9315], ["Zr", 0.0156, 0.6268, 0.7578], ["Zr", 0.9358, 0.3975, 0.8204], ["Mg", 0.3006, 0.6579, 0.6999], ["O", 0.7676, 0.9793, 0.5665], ["O", 0.7999, 0.8044, 0.8206], ["O", 0.9781, 0.0129, 0.9018], ["O", 0.0999, 0.4612, 0.8006], ["Zr", 0.8644, 0.1275, 0.58], ["O", 0.1424, 0.1265, 0.9821], ["Zr", 0.5105, 0.7802, 0.7645], ["Zr", 0.9477, 0.302, 0.7048], ["Zr", 0.6131, 0.9226, 0.5382], ["O", 0.8788, 0.1676, 0.641]]}, "structure_after_r2scan": {"lattice_angstrom": [[11.361, 0.0, 0.0], [0.0, 11.361, 0.0], [0.0, 0.0, 31.768]], "sites_fractional": [["Ge", 0.9813, 0.9837, 0.4449], ["Ge", 0.2677, 0.2731, 0.447], ["Ge", 0.9701, 0.4878, 0.4519], ["Ge", 0.2751, 0.7795, 0.4385], ["Ge", 0.4877, 0.98, 0.4403], ["Ge", 0.7539, 0.2722, 0.4474], ["Ge", 0.4805, 0.4854, 0.4482], ["Ge", 0.7559, 0.7875, 0.4482], ["Ge", 0.1181, 0.3809, 0.4062], ["Ge", 0.3754, 0.1308, 0.4031], ["Ge", 0.1208, 0.8793, 0.3997], ["Ge", 0.3781, 0.6245, 0.4012], ["Ge", 0.618, 0.3788, 0.402], ["Ge", 0.8697, 0.1291, 0.4049], ["Ge", 0.6244, 0.8752, 0.3964], ["Ge", 0.8644, 0.6314, 0.4075], ["Ge", 0.999, 0.2505, 0.3593], ["Ge", 0.2501, 0.0045, 0.3574], ["Ge", 0.9968, 0.7454, 0.3586], ["Ge", 0.2465, 0.5007, 0.3585], ["Ge", 0.5009, 0.2497, 0.357], ["Ge", 0.7515, 0.0055, 0.3566], ["Ge", 0.5008, 0.7459, 0.3554], ["Ge", 0.7488, 0.5032, 0.3588], ["Ge", 0.125, 0.125, 0.3129], ["Ge", 0.375, 0.375, 0.3129], ["Ge", 0.125, 0.625, 0.3129], ["Ge", 0.375, 0.875, 0.3129], ["Ge", 0.625, 0.125, 0.3129], ["Ge", 0.875, 0.375, 0.3129], ["Ge", 0.625, 0.625, 0.3129], ["Ge", 0.875, 0.875, 0.3129], ["Ge", 0.0, 0.0, 0.2682], ["Ge", 0.25, 0.25, 0.2682], ["Ge", 0.0, 0.5, 0.2682], ["Ge", 0.25, 0.75, 0.2682], ["Ge", 0.5, 0.0, 0.2682], ["Ge", 0.75, 0.25, 0.2682], ["Ge", 0.5, 0.5, 0.2682], ["Ge", 0.75, 0.75, 0.2682], ["Ge", 0.125, 0.375, 0.2235], ["Ge", 0.375, 0.125, 0.2235], ["Ge", 0.125, 0.875, 0.2235], ["Ge", 0.375, 0.625, 0.2235], ["Ge", 0.625, 0.375, 0.2235], ["Ge", 0.875, 0.125, 0.2235], ["Ge", 0.625, 0.875, 0.2235], ["Ge", 0.875, 0.625, 0.2235], ["Ge", 0.0, 0.25, 0.1788], ["Ge", 0.25, 0.0, 0.1788], ["Ge", 0.0, 0.75, 0.1788], ["Ge", 0.25, 0.5, 0.1788], ["Ge", 0.5, 0.25, 0.1788], ["Ge", 0.75, 0.0, 0.1788], ["Ge", 0.5, 0.75, 0.1788], ["Ge", 0.75, 0.5, 0.1788], ["Ge", 0.125, 0.125, 0.1341], ["Ge", 0.375, 0.375, 0.1341], ["Ge", 0.125, 0.625, 0.1341], ["Ge", 0.375, 0.875, 0.1341], ["Ge", 0.625, 0.125, 0.1341], ["Ge", 0.875, 0.375, 0.1341], ["Ge", 0.625, 0.625, 0.1341], ["Ge", 0.875, 0.875, 0.1341], ["Ge", 0.0032, 0.0026, 0.0908], ["Ge", 0.256, 0.2452, 0.0884], ["Ge", 0.0025, 0.493, 0.0902], ["Ge", 0.2564, 0.7489, 0.0888], ["Ge", 0.5046, 0.9942, 0.089], ["Ge", 0.7462, 0.2525, 0.0866], ["Ge", 0.4955, 0.4988, 0.0857], ["Ge", 0.7562, 0.7419, 0.0929], ["Ge", 0.1341, 0.3792, 0.0446], ["Ge", 0.3667, 0.1008, 0.0432], ["Ge", 0.1298, 0.8771, 0.0476], ["Ge", 0.3745, 0.6315, 0.0377], ["Ge", 0.6074, 0.3633, 0.0385], ["Ge", 0.8875, 0.1315, 0.0446], ["Ge", 0.6413, 0.8672, 0.0488], ["Ge", 0.867, 0.6095, 0.0477], ["Ge", 0.0357, 0.2363, 0.9998], ["Ge", 0.2246, 0.9985, 0.9926], ["Ge", 0.9977, 0.7438, 0.0139], ["Ge", 0.2091, 0.5374, 0.9953], ["Ge", 0.4684, 0.2283, 0.9958], ["Ge", 0.8, 0.9652, 0.0089], ["Ge", 0.5334, 0.7443, 0.0], ["Ge", 0.7246, 0.5116, 0.9993], ["O", 0.7734, 0.464, 0.9493], ["O", 0.3001, 0.086, 0.6463], ["Mg", 0.6995, 0.5366, 0.7983], ["O", 0.0292, 0.3161, 0.9524], ["Mg", 0.6404, 0.384, 0.7131], ["O", 0.3068, 0.4022, 0.6361], ["O", 0.0372, 0.5112, 0.5957], ["Zr", 0.5101, 0.7333, 0.612], ["O", 0.1965, 0.2413, 0.5807], ["O", 0.2569, 0.4911, 0.5542], ["O", 0.2391, 0.9339, 0.9431], ["O", 0.6611, 0.7686, 0.5737], ["Mg", 0.7726, 0.2172, 0.7744], ["O", 0.0261, 0.4629, 0.7171], ["O", 0.5258, 0.323, 0.7542], ["O", 0.9643, 0.5154, 0.8781], ["O", 0.4631, 0.7017, 0.8901], ["O", 0.857, 0.645, 0.6203], ["Mg", 0.3875, 0.0044, 0.5948], ["O", 0.1687, 0.1297, 0.8064], ["Zr", 0.2904, 0.2203, 0.838], ["Zr", 0.2244, 0.2515, 0.6501], ["O", 0.1384, 0.6154, 0.6636], ["O", 0.7296, 0.2548, 0.5801], ["O", 0.2228, 0.6771, 0.8862], ["O", 0.5266, 0.0567, 0.5645], ["Mg", 0.807, 0.3487, 0.5317], ["Mg", 0.2623, 0.9766, 0.7972], ["O", 0.677, 0.766, 0.4944], ["Zr", 0.8562, 0.109, 0.8684], ["O", 0.213, 0.1613, 0.891], ["Zr", 0.4766, 0.4322, 0.6132], ["O", 0.0613, 0.3069, 0.6473], ["O", 0.8676, 0.5649, 0.7986], ["O", 0.1757, 0.7222, 0.5712], ["O", 0.6479, 0.821, 0.7364], ["O", 0.5043, 0.4645, 0.9055], ["Mg", 0.6005, 0.9031, 0.681], ["O", 0.8502, 0.071, 0.8094], ["Zr", 0.1339, 0.1093, 0.5397], ["Mg", 0.9096, 0.3943, 0.9182], ["O", 0.0582, 0.0397, 0.4875], ["O", 0.495, 0.0241, 0.712], ["O", 0.7867, 0.5228, 0.5402], ["Mg", 0.8682, 0.877, 0.9254], ["O", 0.3116, 0.3567, 0.7913], ["Zr", 0.2153, 0.7193, 0.8223], ["O", 0.0337, 0.7211, 0.8137], ["O", 0.4981, 0.859, 0.9649], ["Mg", 0.178, 0.5986, 0.5176], ["O", 0.5421, 0.1497, 0.9549], ["O", 0.7652, 0.0113, 0.9578], ["O", 0.6824, 0.0772, 0.8799], ["Mg", 0.0515, 0.3398, 0.5872], ["Mg", 0.5872, 0.2098, 0.5473], ["O", 0.5449, 0.5705, 0.5842], ["Zr", 0.3503, 0.5406, 0.8861], ["O", 0.5891, 0.3688, 0.654], ["O", 0.3967, 0.0911, 0.799], ["Zr", 0.9048, 0.9979, 0.6789], ["Mg", 0.6392, 0.6194, 0.5323], ["Zr", 0.6052, 0.7662, 0.8609], ["O", 0.0201, 0.5475, 0.5014], ["O", 0.9542, 0.7389, 0.9064], ["O", 0.6461, 0.7407, 0.6543], ["Zr", 0.9226, 0.61, 0.559], ["O", 0.4528, 0.8938, 0.639], ["O", 0.7657, 0.2612, 0.713], ["O", 0.1764, 0.6411, 0.7529], ["O", 0.5442, 0.5392, 0.4918], ["O", 0.5709, 0.8825, 0.8108], ["O", 0.3625, 0.3013, 0.965], ["Mg", 0.7132, 0.6722, 0.707], ["O", 0.2199, 0.8906, 0.8528], ["Zr", 0.8902, 0.678, 0.8536], ["Zr", 0.5366, 0.0636, 0.8375], ["O", 0.2423, 0.9786, 0.557], ["Zr", 0.4534, 0.4701, 0.7762], ["Mg", 0.2955, 0.8298, 0.5321], ["Mg", 0.3126, 0.3356, 0.5386], ["Mg", 0.1404, 0.005, 0.8921], ["Mg", 0.74, 0.2897, 0.6414], ["O", 0.8667, 0.3759, 0.4679], ["O", 0.2317, 0.2253, 0.498], ["O", 0.8574, 0.4117, 0.6594], ["Mg", 0.6446, 0.5482, 0.9166], ["O", 0.3393, 0.814, 0.7922], ["O", 0.8902, 0.6534, 0.7095], ["O", 0.6968, 0.8396, 0.9082], ["O", 0.4844, 0.9449, 0.884], ["O", 0.3739, 0.8862, 0.4621], ["O", 0.9012, 0.8504, 0.9876], ["O", 0.0095, 0.1236, 0.7049], ["Mg", 0.3397, 0.8402, 0.9003], ["O", 0.3949, 0.7846, 0.7114], ["O", 0.9046, 0.2781, 0.8716], ["O", 0.373, 0.63, 0.6364], ["O", 0.5798, 0.0093, 0.4825], ["O", 0.3525, 0.5135, 0.7298], ["O", 0.089, 0.6465, 0.9813], ["O", 0.9208, 0.782, 0.5603], ["Mg", 0.5, 0.153, 0.752], ["Mg", 0.0813, 0.621, 0.9165], ["O", 0.9488, 0.2823, 0.7689], ["Mg", 0.2062, 0.3001, 0.9291], ["O", 0.1989, 0.2774, 0.7159], ["O", 0.747, 0.9482, 0.6538], ["O", 0.2189, 0.4991, 0.9418], ["Mg", 0.4562, 0.3027, 0.9112], ["O", 0.9527, 0.2504, 0.5493], ["O", 0.2292, 0.9924, 0.7347], ["Zr", 0.9622, 0.5518, 0.6605], ["Zr", 0.1951, 0.4298, 0.7505], ["Zr", 0.7963, 0.818, 0.612], ["O", 0.3314, 0.57, 0.8236], ["O", 0.2294, 0.729, 0.4875], ["O", 0.4515, 0.8258, 0.5573], ["Zr", 0.3484, 0.9603, 0.6913], ["O", 0.8739, 0.8825, 0.4635], ["O", 0.9661, 0.8759, 0.6397], ["O", 0.6271, 0.6279, 0.9764], ["O", 0.5444, 0.6332, 0.8026], ["O", 0.2976, 0.3706, 0.8797], ["O", 0.6331, 0.5402, 0.738], ["O", 0.697, 0.2454, 0.4975], ["O", 0.7517, 0.3694, 0.8073], ["O", 0.4662, 0.2066, 0.8625], ["O", 0.8615, 0.933, 0.7348], ["O", 0.0149, 0.0344, 0.5778], ["O", 0.367, 0.3845, 0.4675], ["Zr", 0.2203, 0.5813, 0.6082], ["Zr", 0.7494, 0.9323, 0.7811], ["O", 0.7123, 0.6167, 0.8653], ["O", 0.4649, 0.3186, 0.5668], ["O", 0.6413, 0.0935, 0.7837], ["Mg", 0.1305, 0.1327, 0.7475], ["Mg", 0.0597, 0.8653, 0.585], ["Zr", 0.5979, 0.9846, 0.932], ["Zr", 0.0014, 0.6166, 0.759], ["Zr", 0.9242, 0.3908, 0.8194], ["Mg", 0.2837, 0.6541, 0.6997], ["O", 0.7621, 0.9746, 0.5658], ["O", 0.7877, 0.8099, 0.8248], ["O", 0.9636, 0.0016, 0.8968], ["O", 0.0782, 0.4713, 0.7964], ["Zr", 0.8561, 0.1207, 0.5811], ["O", 0.1357, 0.1257, 0.9817], ["Zr", 0.4926, 0.7709, 0.7655], ["Zr", 0.9435, 0.2915, 0.7018], ["Zr", 0.6066, 0.9189, 0.5374], ["O", 0.8614, 0.1542, 0.6425]]}, "definitions": "The barrier for holes is the channel's valence edge less the insulator's, and that for electrons is the insulator's conduction edge less the channel's. By our own rule, the glass's valence edge passes over one filled level for every 20 anions, which in oxides usually puts it 0.2 to 0.7 eV under the highest, and with nitrogen can put it further. Its conduction edge passes over up to as many empty levels that are spread over fewer than ten atoms.", "run_times": ["r²SCAN and HSE06 on the channel's crystal in our DFT code (8 atoms): 44 s on 16 vCPUs (Intel Xeon).", "melt, quench and vibrations of the glass with PET-MAD, 6 runs (110 atoms): 1,913 to 2,056 s each on 4 vCPUs (AMD EPYC).", "r²SCAN relaxation of the glass in our DFT code, 6 runs (110 atoms): 125 to 583 s each on 16 vCPUs (AMD EPYC).", "levels of the glass in our DFT code, once with HSE06 and twice with dielectric-dependent PBE0, 6 runs (110 atoms): 225 to 669 s each on 16 vCPUs (AMD EPYC).", "melt and quench of the insulator on the channel with PET-MAD, 10 runs (239 atoms): 632 to 1,253 s each on 16 vCPUs (AMD EPYC, Intel Xeon).", "r²SCAN relaxation of the stack in our DFT code, 10 runs (239 atoms): 244 to 863 s each on 16 vCPUs (AMD EPYC, Intel Xeon)."]}